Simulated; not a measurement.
{"formula": "MgAg2Cd", "space_group": "Fm-3m", "property": "Seebeck coefficient against doping and temperature", "of": {"carriers": "electrons"}, "method": {"name": "Boltzmann equation at a constant relaxation time, on r²SCAN's bands with spin–orbit coupling", "program": "The DFT code and BoltzTraP2 26.3.1", "known_error": "In our tests on six undoped semimetals at 300 K, it had the wrong sign in four, and missed the measured coefficients by 9 to 177 μV/K. In later tests with the DFT code on ScAs and WSi₂, whose bands overlap by over 1 eV, it had the right signs, and missed their small coefficients by up to 7 μV/K. Our only test on a doped crystal whose bands overlap by over 0.1 eV in r²SCAN was Cu₃SbSe₄, which is really a semiconductor, and there it missed measured coefficients by up to 340 μV/K."}, "notes": ["Each mass is that of one parabolic band with as many electrons and the same conductivity or Seebeck coefficient. Those are of the electrons alone, and count the undoped crystal's own among them. The Seebeck mass is null where no such band was found.", "While one sign of carrier conducts, the coefficient depends on how the relaxation time changes with energy, and not on its length. The second set of values has scattering in proportion to the density of states, which in doped crystals missed measurements by more, nearly always falling short, and sometimes had the wrong sign. Among undoped semimetals it had the measured sign in CoSi, NbP, NbAs, TaAs and ScAs, but on r²SCAN's bands not in Fe₂VAl.", "Doping only moves the Fermi level in the static crystal's bands, which is crude at 10²¹ per cm³. Phonon drag and polarons are left out, and whether the crystal can be so doped or so heated isn't calculated."], "caution": "Some of these results are doubtful; see the notes after them.", "values": {"seebeck_coefficient_microvolt_per_K": null}, "structure": {"cell": {"a": 6.64}, "sites": [["Mg", "4a", 0, 0, 0], ["Ag", "8c", 0.25, 0.25, 0.25], ["Cd", "4b", 0.5, 0.5, 0.5]], "relaxed_in": "r²SCAN", "starting_structure": "a measured one from the Crystallography Open Database"}, "ground_state": {"method": "r²SCAN", "program": "dft", "energy_above_hull_meV_per_atom": 0, "magnetic_order": "none"}, "notes_on_the_results": {"notes": ["The interpolation misses further points by about 20 meV, which is more than our check allows. So the figures are only a guide, and aren't counted as this crystal's values.", "The undoped crystal's own electrons and holes change the coefficient by 10 μV/K or more up to 10²¹ per cm³ at 300 K, up to 10²¹ at 600 K and up to 10²¹ at 900 K, and the second set's often at heavier doping and lower temperature too. Those values, of which some even have their sign reversed, hang on the overlap, and on giving electrons and holes the same relaxation time. r²SCAN can close a real gap.", "The bands have an overlap of 6.00 eV, against an overlap of 5.91 eV without spin–orbit coupling. A narrow gap or an overlap can change much with the method, and these results with it.", "Within 0.3 eV of their bottom, the conduction bands have minima at W (6 valleys). Valleys with a barrier of under 15 meV between them count as one.", "BoltzTraP2 interpolated the bands from 652 k-points that symmetry leaves distinct, and misses further points in and around the overlap by about 20 meV.", "If the real crystal has a gap, even HSE06 may leave it too narrow or closed, since the structure was relaxed without one, which can move the bonds that set it.", "The undoped values hang on the overlap, and the coefficient above all on the assumption that electrons and holes have the same relaxation time. At 300, 600 and 900 K the two sets disagree even in its sign, so the bands alone don't settle it.", "No doping that was calculated gives the coefficient the carriers' own sign, so they have no power factor.", "The remaining notes are on the crystal's structure and ground state.", "Learned potentials relaxed some other structures of this formula and put them higher, and DFT didn't calculate them, so one may still be lower."]}, "run_times": {"this_property": ["r²SCAN+SOC single point with band energies (4 atoms, 9×9×9 k-mesh, bands at 29 k-points): 18 s on 4 vCPUs (Intel Xeon).", "r²SCAN+SOC single point with band energies, 3 runs (4 atoms, 9×9×9 k-mesh): from 8 s (bands at 136 k-points) to 15 s (bands at 253 k-points) on 16 vCPUs, summing to 32 s.", "BoltzTraP2, band interpolation and Boltzmann transport (4 atoms, 8 bands, 652 irreducible k-points): 37 s on 4 vCPUs (AMD EPYC).", "BoltzTraP2, band interpolation and search for valleys (4 atoms, 8 bands, 652 irreducible k-points): 34 s on 4 vCPUs (AMD EPYC).", "Together these used 14 vCPU-minutes."]}}